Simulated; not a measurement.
{"formula": "C10H13NO4", "space_group": "P-1", "property": "Bader charges", "method": {"name": "r²SCAN+rVV10, with Bader's analysis of the density", "program": "our DFT code", "known_error": "In our tests on over 100 crystals, our DFT code's and VASP's mean charges of an element differed by 0.01 e in the median, and by about 0.3 e at most, in perchlorates, where our DFT code's match a calculation with all the electrons."}, "notes": ["Sites are numbered by element in the order of the structure's list, and are given only where an element's atoms differ by 0.05 e or more.", "A Bader charge is not an oxidation state: in a salt it's usually smaller, and in an alloy it also counts how the atoms share the space.", "Our own script averages the atoms' charges, and gives any maximum of the density on a bond between two like atoms of a non-metal or metalloid to those atoms.", "The remaining notes are on the crystal's structure and ground state.", "In a crystal of molecules, the gap in r²SCAN+rVV10 was typically 35 to 45% narrower than by G₀W₀ in our tests."], "values": {"mean_charges_e": {"C": 0.49, "H": 0.09, "O": -1.19, "N": -1.32}, "charges_of_unlike_sites_e": {"C1": 1.54, "C2": 0.0, "C3": -0.01, "C4": -0.04, "C5": 1.69, "C6": -0.03, "C7": 0.38, "C8": 0.39, "C9": 1.03, "C10": -0.03, "H1": 0.03, "H2": 0.06, "H3": 0.5, "H4": 0.07, "H5": 0.03, "H6": 0.08, "H7": 0.07, "H8": 0.06, "H9": 0.06, "H10": 0.05, "H11": 0.12, "H12": 0.04, "H13": 0.03, "O1": -1.24, "O2": -1.14, "O3": -1.22, "O4": -1.17}, "mean_basin_volumes_Å3": {"C": 8.1, "H": 5.9, "O": 16.5, "N": 13.3}}, "structure": {"cell": {"a": 5.78, "b": 6.262, "c": 13.714, "alpha": 86.83, "beta": 80.03, "gamma": 80.54}, "sites": [["C", "2i", -0.0115, 0.0604, 0.1467], ["C", "2i", -0.0062, 0.1023, 0.2525], ["C", "2i", 0.2156, 0.7521, 0.6969], ["C", "2i", 0.1846, 0.0123, 0.2939], ["C", "2i", 0.2116, 0.0569, 0.3969], ["C", "2i", 0.2413, 0.5502, 0.1798], ["C", "2i", 0.2376, 0.3245, 0.5072], ["C", "2i", 0.3343, 0.7641, 0.1468], ["C", "2i", 0.3795, 0.8589, 0.2401], ["C", "2i", 0.4376, 0.274, 0.9291], ["H", "2i", 0.0868, 0.5786, 0.2384], ["H", "2i", 0.083, 0.3, 0.562], ["H", "2i", 0.1469, 0.8771, 0.0293], ["H", "2i", 0.2177, 0.7494, 0.6177], ["H", "2i", 0.1876, 0.4838, 0.1167], ["H", "2i", 0.2244, 0.5874, 0.7286], ["H", "2i", 0.2558, 0.4948, 0.4992], ["H", "2i", 0.3755, 0.809, 0.7103], ["H", "2i", 0.3115, 0.4052, 0.9037], ["H", "2i", 0.3802, 0.4343, 0.2065], ["H", "2i", 0.3967, 0.2264, 0.5269], ["H", "2i", 0.3569, 0.1271, 0.9411], ["H", "2i", 0.4804, 0.3174, 0.999], ["O", "2i", 0.1628, 0.8278, 0.897], ["O", "2i", 0.2018, 0.2669, 0.4105], ["O", "2i", 0.244, 0.915, 0.459], ["O", "2i", 0.4341, 0.2003, 0.7289], ["N", "2i", 0.154, 0.9071, 0.1018]], "relaxed_in": "r²SCAN+rVV10", "starting_structure": "a measured one from the Crystallography Open Database"}, "ground_state": {"method": "r²SCAN+rVV10", "program": "our DFT code", "energy_above_hull_meV_per_atom": 187, "magnetic_order": "none"}, "notes_on_the_results": {"notes": ["The remaining notes are on the crystal's structure and ground state.", "Its volume ends 9% smaller than in the measured structure from which it began. The calculation leaves out thermal and zero-point expansion."]}, "run_times": {"this_property": ["Our DFT code, r²SCAN+rVV10 single point with Bader charges (56 atoms, 96 k-points): 37 s on 16 vCPUs (Intel Xeon)."]}}